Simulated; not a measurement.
{"formula": "SrSnS3", "space_group": "Pnma", "property": "point defect", "of": {"defect": "Ce on Sr's site"}, "method": {"name": "r²SCAN supercell at one k-point, searched from several starting structures in PBEsol, corrected for its size, and set against HSE06's band edges", "program": "VASP 6.6.1, with our DFT code for the band edges and the permittivity, and pydefect 0.10.1 for the correction", "known_error": "Levels of a 4f shell weren't checked against measurement, but in r²SCAN Eu's lay 1.1 and 2.9 eV nearer the valence band, in two crystals, than an empirical model of spectra puts them; formation energies were 0.5 eV off for Schottky and Frenkel pairs, nearly all in halides, and a like calculation of neutral oxygen vacancies was 0.8 eV off."}, "notes": ["Charges from +2 to 0 were calculated, in a supercell of 80 atoms whose images lie 11.4 Å apart. There, at one mean-value k-point, away from Γ, VASP relaxed eleven defect structures with PBEsol, and then, with r²SCAN, the best at each charge that the defect held. A relaxation stops, often at its first step in the second functional, once it is predicted to gain under 4 meV more in the first or 8 meV in the second, and that gain is counted. One that runs out of steps may have up to 50 meV left. The size correction (after Kumagai and Oba) uses a static permittivity of 14 to 20 by axis.", "Only the nearest neighbours are listed, so longer bonds may be left out.", "The remaining notes are on the crystal's structure and ground state.", "The gap in r²SCAN is typically 20 to 30% too narrow, by our tests."], "caution": "Some of these results are doubtful; see the notes after them.", "values": {"stable_charges": null, "transition_levels": null, "formation_energy_with_fermi_level_at_valence_band_top_eV": null, "formation_energy_with_fermi_level_in_mid_gap_eV": null}, "structure": {"cell": {"a": 8.336, "b": 3.888, "c": 14.179}, "sites": [["Sr", "4c", 0.0754, 0.25, 0.1769], ["Sn", "4c", 0.3278, 0.25, 0.9422], ["S", "4c", 0.2039, 0.25, 0.785], ["S", "4c", 0.3472, 0.25, 0.5047], ["S", "4c", 0.4737, 0.25, 0.1043]], "relaxed_in": "r²SCAN", "starting_structure": "a calculated one from the Materials Project"}, "ground_state": {"method": "r²SCAN", "program": "our DFT code", "energy_above_hull_meV_per_atom": 4, "magnetic_order": "none"}, "notes_on_the_results": {"notes": ["The band edges are HSE06's, by our DFT code, 1.6 eV apart. Aligned by the mean electrostatic potential, HSE06's valence-band top lies 0.36 eV below r²SCAN's, and its conduction-band bottom 0.12 eV above r²SCAN's, whose gap is 1.12 eV with the supercell's settings. These values leave out spin–orbit coupling, which hardly changes the ground state's gap. Unless it is said below, a deep level stays put while those edges move, so its depth changes by that edge's shift.", "The defect's levels aren't settled, since at a charge of +1 and 0 a run didn't finish or didn't settle.", "The study goes on without counting those runs of the defect, so none of the numbers below is settled. As the Fermi level rises through the gap, the defect's charge goes from +2 to +1, then 0. (+2/+1) lies 0.23 eV above the valence-band top and 1.38 eV below the conduction-band bottom. (+1/0) isn't settled: at a charge of 0, a state that holds its electron may be missing. It isn't known whether the defect can turn negative.", "At a charge of +2, it has 9 S at 2.89 to 3.41 Å, where Sr had 9 S at 3.08 to 3.48 Å. At a charge of +1, with one unpaired electron and 95% of the atoms' spin on one Ce, it has 9 S at 2.97 to 3.42 Å, where Sr had 9 S at 3.08 to 3.48 Å.", "Formation energy, not settled: −0.20 eV with the Fermi level in mid-gap (−1.23 eV at the valence-band top and 0.58 eV or less at the conduction-band bottom), under the conditions of growth that favour the defect most, with chemical potentials, counted from the elements at 0 K, of −5.35 eV for Ce and −4.53 eV for Sr, in equilibrium with solid SnS₂ from the Materials Project, solid Sr₂SnS₄ (structure by analogy), solid Sn₂S₃ from the Materials Project and solid Ce₃S₅ (structure by analogy). Where the energy is below zero, the defect would form until it had moved the Fermi level. These energies put the crystal 4 meV per atom above its competing phases of other formulas, which is within the functional's error, so it is taken as level with them, which narrows the chemical potentials' range or fixes them.", "At a charge of +2 the defect can capture an electron from the conduction-band bottom, which frees 1.38 eV. Its luminescence isn't settled, since its levels aren't, so these numbers are only for information. The atoms then move, by 1.4 amu^½ Å in mass-weighted distance, and give 0.27 eV to phonons, so the emission peaks at 1.10 eV. Of that relaxation, 0.10 eV is the correction for the cell's size, mostly for the ions' polarisation beyond it. The motion and its forces are only those within the cell. By the forces that set off that motion, the phonons' mean energy is 31 meV, and so the Huang–Rhys factor is 8.9. That makes the band 0.22 eV wide at half its height in the cold, and 0.30 eV at 300 K. The two states' parabolas cross 1.1 eV up, which is the classical barrier to capture without light. Any error in HSE06's gap passes into these energies.", "At a charge of +2, +1 and 0 at least one starting structure didn't settle, or rearranged the whole cell, and is left out. Where Ce has a partly filled d or f shell, its levels are less sure, since r²SCAN misplaces such a shell. Spin–orbit coupling is left out, though it is strong in the f shell of Ce. That near the valence-band top, and at so high a charge, (+2/+1) may not lie in the gap at all, given the error of the correction for the cell's size.", "These further numbers aren't settled. By r²SCAN's own states, at +2, +1 and 0, (+1/0) lies 0.34 eV inside the conduction band. A carrier in a wide orbital is counted from its band edge there, and moves with it from r²SCAN to HSE06. The energy of so spread an electron depends on the cell. At its one k-point, the perfect crystal's lowest empty level lies 0.33 eV above the conduction-band bottom."]}, "run_times": {"this_property": ["Our DFT code, r²SCAN single point (20 atoms, 24 k-points): 17 s on 4 vCPUs (AMD EPYC).", "Our DFT code, HSE06 single point with band energies (20 atoms, 32 k-points, bands at 4 k-points): 2.6 min on 32 vCPUs (AMD EPYC).", "Our DFT code, r²SCAN single point with band energies (20 atoms, 42 k-points, bands at 4 k-points): 23 s on 4 vCPUs (AMD EPYC).", "Our DFT code, r²SCAN DFPT Γ-point phonons, permittivity and Born charges with their ground state (20 atoms, 60 k-points, further k-points of its own for the field's response): 1.7 min on 16 vCPUs (AMD EPYC).", "pydefect, finite-size charge corrections, 7 runs: 2 to 4 s each on 4 vCPUs, summing to 20 s.", "Its runs, timed or not, include those on the perfect crystal, and any on an element, but not those behind its hull of competing phases."]}}